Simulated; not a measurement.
{"formula": "Rb2CuSbCl6", "space_group": "Fm-3m", "property": "Bader charges", "method": {"name": "r²SCAN+rVV10, with Bader's analysis of the density", "program": "our DFT code", "known_error": "In our tests on over 100 crystals, our DFT code's and VASP's mean charges of an element differed by 0.01 e in the median, and by about 0.3 e at most, in perchlorates, where our DFT code's match a calculation with all the electrons."}, "notes": ["A Bader charge is not an oxidation state: in a salt it's usually smaller, and in an alloy it also counts how the atoms share the space.", "Our own script averages the atoms' charges, and gives any maximum of the density on a bond between two like atoms of a non-metal or metalloid to those atoms.", "The values leave out spin–orbit coupling.", "The remaining notes are on the crystal's structure and ground state.", "r²SCAN binds monovalent Cu in halides too weakly against divalent Cu and the metal, by 0.3 to 0.5 eV for each Cu atom in our tests against measurement. So it makes the real CuCl, CuBr and CuI unstable, and halides with less Cu too stable.", "r²SCAN+rVV10 puts Cu's and Ag's filled d levels too high, so such a compound's gap is typically 1 to 2 eV too narrow, and can close."], "structure": {"cell": {"a": 10.216}, "sites": [["Rb", "8c", 0.25, 0.25, 0.25], ["Cu", "4a", 0, 0, 0], ["Sb", "4b", 0.5, 0.5, 0.5], ["Cl", "24e", 0.2409, 0, 0]], "relaxed_in": "r²SCAN+rVV10", "starting_structure": "a calculated one from the Open Quantum Materials Database"}, "values": {"mean_charges_e": {"Rb": 0.89, "Cu": 0.77, "Sb": 1.6, "Cl": -0.69}, "mean_basin_volumes_Å3": {"Rb": 28.7, "Cu": 11.4, "Sb": 18.4, "Cl": 29.9}}, "ground_state": {"method": "r²SCAN+rVV10", "program": "our DFT code", "energy_above_hull_meV_per_atom": 19, "magnetic_order": "none"}, "run_times": {"this_property": ["Our DFT code, r²SCAN+rVV10 single point with Bader charges (10 atoms, 5×5×5 k-mesh): 15 s on 4 vCPUs (Intel Xeon)."]}}